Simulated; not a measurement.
{"material": "amorphous SiO₂/largely crystalline HfO₂ with an oxide layer of 50% Li and 50% Lu", "family": "dipole layers between amorphous silica and largely crystalline hafnia", "design": {"dopant": "Li", "codopant": "Lu", "share": 50}, "added_cations_1e14_per_cm2": {"Li": 3.63, "Lu": 3.63}, "method": "Learned potentials made this structure. NEP89 quenched the two films, and PET-MAD relaxed them, and then, with every mass set to 25 u, melted the middle of the stack at 5000 K, held it at 3200 K for 4.5 ps, cooled it to 1400 K in 9 ps and then to 100 K, and relaxed it. r²SCAN at 500 eV (PAW, Γ point, dipole correction) then relaxed it for up to 12 steps, towards 0.12 eV/Å. Atoms tagged 0 stayed where the potentials put them, and those tagged 2 moved as one body. The undoped stacks' and crystalline oxides' values were calculated beforehand in the DFT code, with the same PAW files. A threshold shift is the vacuum step of a blank, which is the same stack with a layer of HfO₂, less this stack's.", "check_against_measurements": "This method missed its check: for six elements, differences between mean shifts were 0.32 V off, where 0.25 was allowed and predicting no change gives 0.44. That supports a large change's direction, and not its size. The other quantities are unchecked. No measured shift was compared for Li. No measured shift was compared for Lu.", "limits": "There is no silicon channel, gate metal or fixed charge, and the layer was put at the interface by hand. The potentials have no explicit long-range electrostatics. PET-MAD's energies favour large dipoles more than r²SCAN's do, so it probably exaggerates differences between layers. The slab's free faces can set its gap. The melt's height is fixed by an assumed volume for each oxide, which the added thickness mostly repeats.", "note": "This is one small glass. Its step scatters from glass to glass by 0.6 to 1.2 V, depending on the layer, so only the mean of many is a prediction. A state's shares are as the DFT code divides it among the atoms, and another division would give other shares.", "zero_of_the_shifts": "The blank only adds HfO₂ to HfO₂, which should shift nothing, yet its vacuum step lies 0.26 ± 0.05 V from that of the stack with no layer, for an unknown cause. So the zero of these shifts is unsure by about that much, and those from the blank were mostly more negative than the measured ones.", "threshold_shift_of_all_cells_V": {"mean": -0.632, "standard_error": 0.084, "cells": 128, "mean_from_the_stack_with_no_layer": -0.367}, "r2SCAN": {"vacuum_step_hafnia_less_silica_eV": -0.768, "slab_gap_eV": 4.259, "highest_filled_state_shares": {"O": 0.91, "Si": 0.01, "Hf": 0.03, "Li": 0.01, "Lu": 0.04}, "lowest_empty_state_shares": {"O": 0.39, "Si": 0.0, "Hf": 0.6, "Li": 0.0, "Lu": 0.0}, "threshold_shift_V": -0.855, "largest_force_left_eV_per_angstrom": 0.088, "dopants": {"Li": {"effective_coordination_number": 3.06, "oxygen_bond_angstrom": 1.994, "share_of_its_oxygens_on_Si": 0.77, "share_of_its_oxygens_on_Hf": 0.38}, "Lu": {"effective_coordination_number": 4.73, "oxygen_bond_angstrom": 2.202, "share_of_its_oxygens_on_Si": 0.67, "share_of_its_oxygens_on_Hf": 0.4}}, "Si_O_Si_bridges": 39, "oxygens_on_one_Si": 18, "O_O_bonds": 0}, "structure_from_the_learned_potentials": {"cell_angstrom": [10.5, 10.5, 28.0], "elements": "O Si O Si O O O Si Si Si Si O O O O O O O Si O O O O O O O O Si Si O O O Si Si Si Si O O O O O Si O Si Si O O Si O O O Si Si Si O O Si O O O O O O O O O O Si Si O O Si O O O O Hf O Hf O Hf O O O O O O O Hf O O O O Hf O Hf Hf Hf Hf Hf O O O O O O O O Hf Hf O O O O O O O O Hf Hf O O Hf O Hf O O Hf O Hf O Hf O O Hf O Hf O Hf Hf O Hf O O O Li Lu Li Li O Li Lu O Lu O O Lu O O O", "tags": "1110001101110111100011001101110100101100111100011110000000010000010000011221121111111212211212212211222212111121112221121222222221121121221211221111111111111111", "positions_angstrom": [[6.542, 4.261, 13.699], [4.812, 0.18, 15.403], [2.318, 3.732, 12.357], [8.991, 2.382, 6.284], [5.299, 9.043, 7.183], [9.316, 6.219, 5.198], [10.35, 9.931, 12.014], [9.743, 8.736, 15.894], [4.609, 7.704, 7.766], [1.679, 3.136, 10.971], [8.89, 2.894, 11.362], [1.47, 10.291, 9.947], [9.418, 9.768, 7.545], [0.059, 2.728, 11.111], [6.914, 5.633, 9.617], [5.267, 6.269, 11.617], [4.215, 5.195, 9.583], [3.86, 3.095, 8.071], [1.38, 1.75, 6.643], [6.755, 5.609, 5.19], [0.626, 5.762, 12.108], [4.904, 7.612, 9.355], [10.026, 8.776, 5.197], [5.055, 3.831, 5.932], [7.868, 2.408, 10.165], [8.292, 2.311, 12.758], [8.08, 2.36, 7.638], [5.442, 6.204, 10.031], [7.911, 3.3, 14.036], [9.17, 4.22, 14.365], [10.437, 7.407, 7.396], [9.001, 8.214, 14.585], [5.292, 5.45, 5.864], [2.692, 6.386, 6.215], [2.549, 0.803, 9.347], [8.342, 5.941, 8.824], [4.221, 5.665, 14.182], [8.913, 7.033, 12.008], [0.071, 2.704, 6.556], [8.96, 0.892, 5.579], [1.933, 4.13, 9.684], [10.415, 10.068, 10.441], [8.695, 4.491, 11.628], [9.678, 5.794, 11.358], [9.948, 10.167, 6.047], [8.339, 5.241, 7.383], [8.464, 3.611, 5.365], [7.94, 1.292, 8.939], [9.206, 0.458, 9.671], [10.267, 8.565, 9.816], [4.451, 1.339, 14.373], [4.161, 2.634, 6.549], [5.199, 0.071, 7.698], [8.218, 5.172, 5.764], [0.951, 0.298, 6.045], [2.693, 2.35, 5.877], [10.4, 7.28, 5.765], [2.547, 5.174, 7.308], [3.906, 0.121, 8.676], [9.67, 5.664, 9.701], [8.208, 7.57, 8.664], [5.4, 6.366, 7.231], [3.919, 6.022, 5.181], [6.625, 0.3, 8.406], [1.715, 1.569, 8.206], [2.719, 1.854, 10.628], [4.995, 1.237, 6.572], [9.597, 8.398, 8.395], [3.162, 4.442, 8.636], [3.12, 7.67, 7.109], [1.366, 6.71, 5.363], [5.616, 5.073, 14.81], [1.422, 6.166, 15.336], [1.761, 9.691, 22.815], [1.762, 6.193, 22.819], [8.012, 6.284, 18.97], [3.776, 4.492, 18.784], [1.759, 2.691, 22.815], [6.811, 9.972, 17.544], [1.484, 2.947, 15.332], [3.941, 1.128, 18.665], [2.563, 4.543, 17.214], [10.224, 2.71, 19.07], [5.232, 4.167, 16.155], [10.457, 4.508, 17.169], [4.166, 4.444, 20.806], [4.698, 7.312, 17.013], [9.415, 4.449, 20.804], [2.912, 7.942, 22.391], [5.258, 0.942, 16.931], [0.094, 9.548, 19.15], [9.419, 7.941, 20.806], [0.687, 9.273, 15.336], [2.908, 0.942, 22.388], [6.686, 0.944, 21.002], [1.236, 6.179, 17.409], [0.326, 9.691, 21.286], [5.576, 6.193, 21.29], [3.762, 7.978, 18.635], [9.048, 8.041, 18.734], [9.412, 0.948, 20.803], [1.441, 4.444, 21.001], [9.452, 9.695, 22.754], [9.45, 2.696, 22.755], [5.285, 5.994, 19.121], [9.454, 6.193, 22.761], [7.317, 8.017, 17.369], [10.05, 7.516, 16.983], [1.851, 10.088, 16.841], [9.21, 4.617, 18.731], [6.69, 4.445, 21.0], [0.029, 6.209, 19.157], [7.686, 1.378, 17.922], [2.844, 9.897, 18.642], [4.162, 0.943, 20.805], [7.013, 6.193, 22.818], [4.203, 9.694, 22.763], [5.33, 9.704, 18.993], [6.524, 2.73, 16.992], [8.157, 0.944, 22.387], [2.702, 6.27, 19.008], [4.203, 6.191, 22.759], [8.162, 7.942, 22.39], [1.446, 7.943, 20.999], [2.908, 4.441, 22.389], [7.01, 2.695, 22.817], [6.693, 7.942, 21.001], [5.572, 2.694, 21.289], [7.012, 9.692, 22.816], [9.473, 0.694, 18.663], [0.398, 0.984, 17.243], [5.574, 9.692, 21.29], [3.495, 9.696, 15.586], [8.017, 9.716, 19.215], [0.323, 2.694, 21.286], [7.541, 4.321, 17.594], [8.16, 4.444, 22.389], [1.437, 0.942, 20.999], [1.28, 2.843, 17.315], [0.325, 6.194, 21.29], [5.274, 2.838, 18.888], [6.495, 6.241, 17.476], [4.168, 7.949, 20.808], [4.2, 2.693, 22.758], [8.961, 9.808, 16.856], [3.343, 2.548, 15.406], [0.064, 8.12, 13.064], [3.653, 1.933, 12.798], [7.154, 8.098, 15.024], [6.559, 6.256, 15.384], [7.174, 5.839, 12.323], [0.696, 4.485, 14.228], [2.849, 1.4, 16.934], [3.158, 7.475, 15.169], [6.127, 9.718, 15.468], [2.215, 8.0, 17.177], [3.196, 5.915, 12.288], [7.407, 2.406, 15.279], [2.382, 7.602, 13.162], [2.661, 2.734, 19.044]]}, "structure_after_r2SCAN": {"cell_angstrom": [10.5, 10.5, 28.0], "elements": "O Si O Si O O O Si Si Si Si O O O O O O O Si O O O O O O O O Si Si O O O Si Si Si Si O O O O O Si O Si Si O O Si O O O Si Si Si O O Si O O O O O O O O O O Si Si O O Si O O O O Hf O Hf O Hf O O O O O O O Hf O O O O Hf O Hf Hf Hf Hf Hf O O O O O O O O Hf Hf O O O O O O O O Hf Hf O O Hf O Hf O O Hf O Hf O Hf O O Hf O Hf O Hf Hf O Hf O O O Li Lu Li Li O Li Lu O Lu O O Lu O O O", "tags": "1110001101110111100011001101110100101100111100011110000000010000010000011221121111111212211212212211222212111121112221121222222221121121221211221111111111111111", "positions_angstrom": [[6.316, 4.039, 13.521], [4.656, 0.019, 15.123], [2.294, 3.642, 12.31], [8.991, 2.382, 6.284], [5.299, 9.043, 7.183], [9.316, 6.219, 5.198], [10.339, 9.939, 11.988], [9.551, 8.592, 15.643], [4.609, 7.704, 7.766], [1.647, 3.088, 10.933], [8.864, 2.83, 11.3], [1.461, 10.266, 9.912], [9.418, 9.768, 7.545], [0.038, 2.658, 11.038], [6.904, 5.631, 9.59], [5.27, 6.266, 11.623], [4.187, 5.212, 9.604], [3.86, 3.095, 8.071], [1.38, 1.75, 6.643], [6.755, 5.609, 5.19], [0.594, 5.608, 12.02], [4.901, 7.61, 9.352], [10.026, 8.776, 5.197], [5.055, 3.831, 5.932], [7.81, 2.38, 10.125], [8.26, 2.204, 12.663], [8.08, 2.36, 7.638], [5.451, 6.209, 10.045], [7.724, 3.161, 13.906], [8.889, 4.181, 14.276], [10.437, 7.407, 7.396], [8.821, 8.078, 14.336], [5.292, 5.45, 5.864], [2.692, 6.386, 6.215], [2.543, 0.778, 9.329], [8.342, 5.941, 8.824], [4.042, 5.506, 14.008], [8.912, 6.971, 11.886], [0.071, 2.704, 6.556], [8.96, 0.892, 5.579], [1.927, 4.106, 9.667], [10.409, 10.07, 10.422], [8.678, 4.42, 11.553], [9.66, 5.71, 11.279], [9.948, 10.167, 6.047], [8.339, 5.241, 7.383], [8.464, 3.611, 5.365], [7.929, 1.276, 8.919], [9.206, 0.458, 9.651], [10.273, 8.558, 9.81], [4.302, 1.152, 14.062], [4.161, 2.634, 6.549], [5.199, 0.071, 7.698], [8.218, 5.172, 5.764], [0.951, 0.298, 6.045], [2.693, 2.35, 5.877], [10.4, 7.28, 5.765], [2.547, 5.174, 7.308], [3.906, 0.121, 8.676], [9.69, 5.61, 9.632], [8.208, 7.57, 8.664], [5.4, 6.366, 7.231], [3.919, 6.022, 5.181], [6.625, 0.3, 8.406], [1.715, 1.569, 8.206], [2.725, 1.826, 10.595], [4.995, 1.237, 6.572], [9.597, 8.398, 8.395], [3.162, 4.442, 8.636], [3.12, 7.67, 7.109], [1.366, 6.71, 5.363], [5.448, 4.943, 14.6], [1.269, 6.086, 15.081], [1.581, 9.509, 22.517], [1.582, 6.012, 22.522], [7.84, 6.102, 18.672], [3.623, 4.342, 18.461], [1.579, 2.509, 22.518], [6.626, 9.78, 17.266], [1.168, 2.749, 15.057], [3.737, 0.982, 18.378], [2.377, 4.379, 16.917], [10.06, 2.546, 18.768], [5.134, 4.177, 16.054], [10.3, 4.376, 16.867], [3.986, 4.262, 20.508], [4.546, 7.156, 16.729], [9.236, 4.267, 20.507], [2.732, 7.76, 22.093], [5.071, 0.767, 16.649], [-0.082, 9.372, 18.85], [9.239, 7.759, 20.508], [0.509, 9.113, 15.073], [2.728, 0.76, 22.09], [6.507, 0.762, 20.705], [1.084, 6.039, 17.153], [0.146, 9.51, 20.988], [5.397, 6.011, 20.992], [3.615, 7.826, 18.359], [8.861, 7.86, 18.459], [9.233, 0.766, 20.505], [1.261, 4.262, 20.703], [9.272, 9.514, 22.456], [9.27, 2.514, 22.458], [5.128, 5.832, 18.82], [9.274, 6.011, 22.464], [7.161, 7.842, 17.058], [9.893, 7.382, 16.722], [1.666, 9.93, 16.596], [9.063, 4.447, 18.44], [6.511, 4.263, 20.702], [-0.136, 6.042, 18.873], [7.485, 1.2, 17.684], [2.674, 9.754, 18.378], [3.982, 0.761, 20.508], [6.833, 6.011, 22.521], [4.023, 9.512, 22.466], [5.154, 9.487, 18.706], [6.334, 2.556, 16.794], [7.978, 0.762, 22.09], [2.55, 6.096, 18.723], [4.023, 6.009, 22.461], [7.982, 7.76, 22.092], [1.266, 7.761, 20.702], [2.729, 4.259, 22.092], [6.83, 2.513, 22.519], [6.513, 7.76, 20.704], [5.393, 2.512, 20.992], [6.832, 9.51, 22.518], [9.285, 0.52, 18.374], [0.225, 0.813, 16.979], [5.394, 9.51, 20.993], [3.327, 9.558, 15.34], [7.834, 9.531, 18.929], [0.143, 2.512, 20.989], [7.412, 4.115, 17.34], [7.98, 4.262, 22.091], [1.257, 0.761, 20.701], [1.087, 2.683, 17.044], [0.145, 6.012, 20.992], [5.102, 2.646, 18.628], [6.347, 6.046, 17.18], [3.988, 7.767, 20.511], [4.02, 2.511, 22.46], [8.774, 9.684, 16.575], [2.884, 2.116, 14.904], [0.05, 8.074, 12.959], [3.754, 1.84, 12.432], [6.976, 7.972, 14.759], [6.431, 6.14, 15.051], [7.211, 5.916, 12.443], [0.444, 4.403, 14.096], [2.655, 1.249, 16.631], [3.049, 7.353, 14.953], [5.955, 9.548, 15.178], [2.062, 7.856, 16.929], [3.099, 5.812, 12.1], [7.203, 2.199, 15.082], [2.329, 7.539, 12.932], [2.49, 2.582, 18.753]]}, "run_times": ["melt and quench of 2 cells with the learned potential PET-MAD, 64 runs (160 atoms): 1,886 to 5,383 s each on 4 vCPUs (AMD EPYC, Intel Xeon).", "r²SCAN relaxation, 128 runs (160 atoms): 102 to 1,441 s each on 16 vCPUs (AMD EPYC, Intel Xeon).", "HSE06 single point, 4 runs (160 atoms): 375 to 519 s each on 16 vCPUs (AMD EPYC)."]}